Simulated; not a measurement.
{"formula": "Ba5In5Si", "space_group": "P-6m2", "property": "electric field gradients and quadrupole couplings", "method": {"name": "r²SCAN", "program": "dft", "known_error": "In our tests on 74 crystals, 83 quadrupole couplings of various elements lay typically 10% from the measured ones, and within 25% four times in five, though small ones can be far off."}, "notes": ["The gradients are for atoms at rest. Vzz is the tensor's principal value of largest size. A coupling is the size of eQVzz/h, for the isotope's tabulated quadrupole moment Q (Stone, IAEA, INDC(NDS)-0833, 2021). A site's number counts its element's sites in the structure's order.", "Spin–orbit coupling is left out, which can move the gradients at and beside In. In our tests it moved some heavy elements' by next to nothing, and Bi's in Bi₂Se₃ by over half."], "caution": "Some of these results are doubtful; see the notes after them.", "structure": {"cell": {"a": 6.268, "c": 11.438}, "sites": [["Ba", "1a", 0, 0, 0], ["Ba", "2h", "1/3", "2/3", 0.3143], ["Ba", "2i", "2/3", "1/3", 0.1957], ["In", "2g", 0, 0, 0.301], ["In", "3k", 0.8247, 0.1753, 0.5], ["Si", "1c", "1/3", "2/3", 0]], "relaxed_in": "r²SCAN", "starting_structure": "a guess, made by putting other elements into a structure that a learned potential had relaxed, and scaling its cell"}, "values": {"sites": {"Ba1": {"Vzz_1e21_V_per_m2": -7.97, "asymmetry": 0.0, "isotope": "137Ba", "quadrupole_coupling_size_MHz": 45.5, "highest_NQR_line_MHz": 22.7}, "Ba2": {"Vzz_1e21_V_per_m2": -3.08, "asymmetry": 0.0, "isotope": "137Ba", "quadrupole_coupling_size_MHz": 17.6, "highest_NQR_line_MHz": 8.78}, "Ba3": {"Vzz_1e21_V_per_m2": -2.23, "asymmetry": 0.0, "isotope": "137Ba", "quadrupole_coupling_size_MHz": 12.7, "highest_NQR_line_MHz": 6.36}, "In1": {"Vzz_1e21_V_per_m2": -2.11, "asymmetry": 0.0, "Vzz_axis": "along c", "isotope": "115In", "quadrupole_coupling_size_MHz": 39.5, "highest_NQR_line_MHz": 6.58}, "In2": {"Vzz_1e21_V_per_m2": -5.93, "asymmetry": 0.75, "Vzz_axis": "along c", "isotope": "115In", "quadrupole_coupling_size_MHz": 111, "highest_NQR_line_MHz": 17.6}, "Si": {"Vzz_1e21_V_per_m2": -0.8, "asymmetry": 0.0}}}, "ground_state": {"method": "r²SCAN", "program": "dft", "energy_above_hull_meV_per_atom": 86, "magnetic_order": "none"}, "notes_on_the_results": {"notes": ["By Löwdin's projections, In1's p orbital along the axis of Vzz holds 0.76 electrons, and the two across it 0.73 each on average; In2's p orbital along the axis of Vzz holds 0.75 electrons, and the two across it 0.67 each on average. These counts move charge from anions to cations, so they compare only between sites with like neighbours, and to about 0.03 electron. In our tests an imbalance of under 0.2 electron followed the gradient poorly.", "At Ba1, Ba2, Ba3 and Si, a coarser mesh of k-points may change the gradient by up to a quarter, or by 0.04 × 10²¹ V/m² where it is small."]}, "run_times": {"this_property": ["r²SCAN single point with electric field gradients (11 atoms, 600 k-points): 15 s on 16 vCPUs (AMD EPYC).", "r²SCAN single point with electric field gradients (11 atoms, 320 k-points): 27 s on 4 vCPUs (AMD EPYC).", "r²SCAN single point (11 atoms, 320 k-points): 44 s on 4 vCPUs (AMD EPYC).", "Together these used 8.7 vCPU-minutes."]}}